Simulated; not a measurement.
{"formula": "V3SiC", "space_group": "Cmcm", "property": "orbital make-up of the electronic states", "method": {"name": "r²SCAN, with Löwdin's projections of the states", "program": "our DFT code", "known_error": "In our tests on 61 crystals, our DFT code and VASP agreed within 0.05 eV on a centre and 1 point on a share nine times in ten, but another choice of orbitals often changes a share by 10 to 60% of itself, and typically moves a centre by 0.1 eV, or by 0.3 for an early metal's d and 0.7 for a metal's p."}, "notes": ["Our DFT code projects the states on free atoms' orbitals, made orthogonal by Löwdin's method, and our own script averages over energy, so counts and shares are approximate.", "A shell's centre is the mean energy of the middle 80% of its filled states, over all its element's atoms, and its marks are the means around their 10% and 90% points. Its count includes its share of the bonds, so a formally empty shell has one too.", "Energies are from the Fermi level, and states are counted down to −17 eV. A shell may have gaps between its marks, so its centre is a mean and needn't be a level. Weight in a distant band can pull a mark far out, and the centre too.", "Densities of states are of both spins, and are converged to about 5%, except beside narrow peaks and in dips. Those at the Fermi level are averaged over about 0.1 eV, so beside a steep edge they take in its tail.", "The rest of the states lies in shells that aren't named, such as most elements' outer s, or in no orbital, as between the atoms. Most metals' empty p shells aren't projected on, so their neighbours' counts and shares take in part of that weight."], "caution": "The crystal's structure or ground state is in some doubt; see the notes after the results.", "values": {"filled_shells": {"V 3d": {"electrons_per_atom": 4.0, "centre_eV": -2.48, "lower_mark_eV": -6.0, "upper_mark_eV": -0.5}, "Si 3p": {"electrons_per_atom": 3.0, "centre_eV": -3.9, "lower_mark_eV": -6.5, "upper_mark_eV": -2.2}, "C 2p": {"electrons_per_atom": 3.3, "centre_eV": -4.57, "lower_mark_eV": -6.1, "upper_mark_eV": -2.9}}, "states_at_the_fermi_level_per_eV_per_atom": 0.58, "mean_states_per_eV_per_atom_in_ranges_from_the_fermi_level": {"−1.5 to 0 eV": 0.55, "−0.3 to 0 eV": 0.52, "0 to 0.3 eV": 0.56, "0 to 1.5 eV": 0.92}, "shares_at_the_fermi_level_percent": {"V 3d": 91, "Si 3p": 3, "C 2p": 2, "the rest": 4}, "states_at_the_fermi_level_per_eV_per_atom_of_its_element": {"V 3d": 0.88, "Si 3p": 0.075, "C 2p": 0.071}}, "structure": {"cell": {"a": 3.046, "b": 9.691, "c": 7.759}, "sites": [["V", "4c", 0, 0.0475, 0.25], ["V", "8f", 0, 0.3656, 0.0499], ["Si", "4c", 0, 0.7464, 0.25], ["C", "4a", 0, 0, 0]], "relaxed_in": "r²SCAN", "starting_structure": "a calculated one, made by putting other elements into a structure from the Materials Project or the Crystallography Open Database and relaxing it with the learned potential PET-OMat"}, "ground_state": {"method": "r²SCAN", "program": "our DFT code", "energy_above_hull_meV_per_atom": 26, "magnetic_order": "none"}, "notes_on_the_results": {"notes": ["Within 1.5 eV of the Fermi level the density of states, per eV and atom and averaged over about 0.1 eV, is highest (1.51) at the upper end of that range. Within 1.5 eV of the Fermi level it is lowest (0.43) at −0.60 eV.", "The remaining notes are on the crystal's structure and ground state.", "The crystal lies 26 meV per atom above another structure of this formula, one built by analogy with a form of Ce₃SiC, in space group Pnma."]}, "run_times": {"this_property": ["Our DFT code, r²SCAN single point with density of states (10 atoms, 720 k-points, 4,761-point k-mesh for the density of states): 28 s on 16 vCPUs (AMD EPYC)."]}}